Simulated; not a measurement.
{"formula": "HfTi2Ru", "space_group": "P4/mmm", "property": "relaxed structure and formation energy", "method": {"name": "r²SCAN", "program": "dft", "known_error": "On alloys and other crystals with few anions or none in our tests, it missed measured formation enthalpies by 0.05 eV per atom and volumes by 1.5% on average. Its competing phases and elements may have used any of our builds. Put on one zero, their energies agreed within 0.13 meV per atom in nine of ten, but about one magnetic run in fifty ended in another state."}, "notes": ["A learned potential took the relaxation's first steps, and DFT finished it. No distortion of lower symmetry was looked for, except any that an order of spins or orbitals brings, so the crystal may be unstable against one.", "The values with spin–orbit coupling rest on a further run, with no atom moved. All the others leave it out.", "The hull is built from a list of measured and predicted phases of these elements, in the same method. Most of those were relaxed by a learned potential and then loosely by DFT, which in a few left the potential's cell as it was.", "In our tests the cohesive energies of 22 transition metals missed by 0.4 eV per atom on average, and a compound carries its elements' errors in proportion.", "The states at the Fermi level are averaged over about 0.1 eV.", "The formation energy is relative to hcp Hf, ω-Ti (lower in r²SCAN than its usual form) and hcp Ru."], "structure": {"cell": {"a": 3.1, "c": 7.038}, "sites": [["Hf", "1a", 0, 0, 0], ["Ti", "2h", 0.5, 0.5, 0.2874], ["Ru", "1b", 0, 0, 0.5]], "relaxed_in": "r²SCAN", "before_relaxation": {"source": "a calculated one from the Alexandria database", "space_group": "P4/mmm", "cell": {"a": 3.107, "c": 7.058}, "sites": [["Hf", "1a", 0, 0, 0], ["Ti", "2h", 0.5, 0.5, 0.2856], ["Ru", "1b", 0, 0, 0.5]]}}, "values": {"formation_energy_eV_per_atom": -0.366, "energy_above_hull_meV_per_atom": 73, "cohesive_energy_eV_per_atom": 5.87, "band_gap_eV": 0.0, "states_at_fermi_level_per_eV_per_atom": 0.94, "unenhanced_sommerfeld_coefficient_mJ_per_K2_per_mol_of_atoms": 2.21, "density_g_per_cm3": 9.21, "volume_Å3_per_atom": 16.91, "magnetic_order": "none", "formation_energy_with_spin_orbit_eV_per_atom": -0.37, "band_gap_with_spin_orbit_eV": 0.0, "states_at_fermi_level_with_spin_orbit_per_eV_per_atom": 0.96, "dimensions_of_bonding": 3, "is_polar": false, "nearest_neighbours_Å": {"Ti–Ru": 2.65, "Hf–Ti": 2.98}, "neighbours": {"Hf": "8 Ti at 2.98 Å and 4 Hf at 3.10 Å", "Ti": "4 Ru at 2.65 Å, 4 Hf at 2.98 Å and 5 Ti (1 at 2.99 and 4 at 3.10 Å)", "Ru": "8 Ti at 2.65 Å and 4 Ru at 3.10 Å"}, "shortest_distances_of_other_pairs_Å": {"Hf–Ru": 3.52}, "lowest_mixture_of_other_formulas": [{"formula": "HfTi2", "space_group": "P6/mmm", "share_of_atoms": 0.429, "formation_energy_eV_per_atom": -0.017, "structure_is_from": "OQMD"}, {"formula": "Ti3Ru2", "space_group": "I4/mmm", "share_of_atoms": 0.357, "formation_energy_eV_per_atom": -0.688, "structure_is_from": "our own calculations"}, {"formula": "HfRu", "space_group": "Pm-3m", "share_of_atoms": 0.214, "formation_energy_eV_per_atom": -0.864, "structure_is_from": "the Materials Project"}], "energy_above_that_mixture_meV_per_atom": 73}, "notes_on_the_results": {"notes": ["Another structure of this formula, one from Alexandria in space group Immm, lies 67 meV per atom below the crystal. That structure has a formation energy of −0.432 eV per atom and 17.0 Å³ per atom, and is listed with 4 atoms in its primitive cell. On its own mesh of k-points, that structure's gap is zero in r²SCAN.", "No lower state came from starting with parallel or opposed spins."]}, "run_times": {"relaxation_and_ground_state": ["The learned potential PET-MAD, first guess at the structure, which DFT may not use (4 atoms): 12 s on 4 vCPUs (Intel Xeon).", "r²SCAN single point, 17 runs: from 4 s (4 atoms, 486 k-points, light settings) to 15 s (8 atoms, 256 k-points, spin-polarised, light settings) on 4 vCPUs, summing to 2.4 min.", "r²SCAN relaxation (4 atoms, 576 k-points, 5 steps): 8 s on 4 vCPUs (AMD EPYC).", "r²SCAN relaxation (4 atoms, 3,072 k-points, 6 steps): 8 s on 16 vCPUs (AMD EPYC).", "r²SCAN single point with band energies (4 atoms, 648 k-points, bands at 286 k-points): 6 s on 4 vCPUs (AMD EPYC).", "r²SCAN single point with density of states (4 atoms, 2,000 k-points): 10 s on 4 vCPUs (AMD EPYC).", "r²SCAN+SOC single point with density of states (4 atoms, 2,000 k-points): 10 s on 16 vCPUs (AMD EPYC).", "Together these used 17 vCPU-minutes."]}}